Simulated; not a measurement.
{"material": "amorphous Hf₀.₉B₀.₁O₁.₄₂N₀.₃₅ on Si", "family": "amorphous insulators on silicon, germanium and other cubic channels", "design": {"channel": "Si", "host": "Hf", "guest": "B", "share": 0.1, "nitrogen": 0.2}, "what": "one cell of amorphous Hf₀.₉B₀.₁O₁.₄₂N₀.₃₅", "formula": "Hf35B4N14O55", "method": "Quenched from the melt with the learned potential PET-MAD, which also gave the vibrations, and relaxed with its cell in r²SCAN (our DFT code). The gap with vibrations is from one snapshot, so its difference from the gap at rest is noisy. A gap is at Γ. It passes over one filled level for every 20 anions, and up to as many empty ones that are spread over fewer than ten atoms. The optical permittivity is from r²SCAN in VASP.", "check_against_measurements": {"summary": "This method failed its check, against internal photoemission from one group on 12 channels and photoemission from seven groups on silicon. Between channels, a change in the insulator's conduction edge over the channel's valence edge was 0.68 eV off (root mean square), where 0.5 was allowed and predicting no change gives 0.70. A change of insulator was 0.69 eV off for electrons, against 0.64, and 0.87 for holes, against 0.92. Without silica, both were about twice as far off as predicting no change. Against internal photoemission, the conduction edges of insulators other than silica lay 0.5 eV too low on silicon, on average, and 0.5 eV too high on germanium. Barriers for holes were 0.7 eV too high on average, and Al₂O₃'s and HfO₂'s on silicon 0.9 to 2.3 eV too high. Nine of the alloy channels weren't compared, SiGe among them. The channel's gap, which the barrier for electrons subtracts, is unchecked, as are the density, the permittivity and the bonds.", "properties": {}}, "caveats": ["By our own rule, a cell is partly crystallised if its cations' strongest Bragg peak is over half a perfect crystal's. Glassy ones have 0.15 to 0.4 of it, and some lie between.", "The hybrid's gaps of these glasses can miss those of real films by about 2 eV either way. Silica's is 9.9 eV against a measured 8.9 (Afanas'ev and Stesmans, 2000)."], "quench_ps": 13.8, "partly_crystallised": false, "density_g_cm3": 8.844, "optical_permittivity_zz": 4.565, "gap_ev": {"r2scan": 3.391, "hse06": 4.267, "dielectric_dependent_pbe0": 4.764, "dielectric_dependent_pbe0_with_vibrations": 4.804}, "cations": {"B": {"anions_around": 3.0, "median_bond_angstrom": 1.417}, "Hf": {"anions_around": 6.4, "median_bond_angstrom": 2.142}}, "largest_force_left_ev_angstrom": 0.052, "structure_from_learned_potential": {"lattice_angstrom": [[11.133, 0.0, 0.0], [0.0, 11.133, 0.0], [0.0, 0.0, 11.133]], "sites_fractional": [["O", 0.763, 0.7443, 0.615], ["Hf", 0.9113, 0.0223, 0.2257], ["O", 0.1927, 0.2834, 0.1502], ["O", 0.957, 0.4264, 0.2432], ["Hf", 0.4223, 0.9091, 0.7534], ["Hf", 0.5815, 0.3819, 0.3741], ["O", 0.4619, 0.2922, 0.0784], ["O", 0.3133, 0.9751, 0.303], ["Hf", 0.5938, 0.6961, 0.5096], ["O", 0.8916, 0.5149, 0.6856], ["O", 0.5716, 0.5617, 0.343], ["Hf", 0.2406, 0.59, 0.7896], ["Hf", 0.9154, 0.0747, 0.6894], ["O", 0.1289, 0.7418, 0.2616], ["O", 0.0932, 0.5058, 0.8506], ["O", 0.4395, 0.5949, 0.5688], ["Hf", 0.299, 0.7867, 0.3291], ["Hf", 0.8931, 0.7874, 0.4765], ["N", 0.0436, 0.2231, 0.6895], ["N", 0.2574, 0.7811, 0.7757], ["O", 0.0303, 0.7292, 0.5907], ["O", 0.1048, 0.0542, 0.5069], ["O", 0.3945, 0.3957, 0.3272], ["O", 0.6667, 0.5426, 0.606], ["O", 0.3655, 0.4706, 0.7886], ["Hf", 0.153, 0.861, 0.6454], ["Hf", 0.0048, 0.2743, 0.1128], ["O", 0.8685, 0.6361, 0.9109], ["N", 0.94, 0.3464, 0.5103], ["O", 0.4135, 0.5594, 0.1191], ["N", 0.5938, 0.0573, 0.058], ["O", 0.9478, 0.4066, 0.0009], ["O", 0.8034, 0.1057, 0.3515], ["Hf", 0.6976, 0.9106, 0.6737], ["Hf", 0.9909, 0.3377, 0.8301], ["Hf", 0.8553, 0.2937, 0.3502], ["O", 0.2498, 0.8527, 0.4877], ["N", 0.1991, 0.5271, 0.1192], ["O", 0.1449, 0.4273, 0.422], ["O", 0.0124, 0.2008, 0.3058], ["Hf", 0.2895, 0.0472, 0.4838], ["O", 0.7689, 0.459, 0.4231], ["Hf", 0.6522, 0.2315, 0.1236], ["O", 0.5972, 0.3173, 0.7037], ["O", 0.1933, 0.5356, 0.6185], ["N", 0.535, 0.8198, 0.6447], ["O", 0.9575, 0.6607, 0.1849], ["O", 0.6933, 0.2716, 0.4767], ["Hf", 0.5203, 0.4852, 0.7058], ["B", 0.3001, 0.5876, 0.0672], ["O", 0.7007, 0.8097, 0.8363], ["Hf", 0.6822, 0.1736, 0.7955], ["Hf", 0.6399, 0.0986, 0.4339], ["Hf", 0.2416, 0.8314, 0.9655], ["N", 0.2627, 0.2328, 0.5964], ["O", 0.7065, 0.6103, 0.1417], ["Hf", 0.0223, 0.5248, 0.5568], ["Hf", 0.0067, 0.5936, 0.0005], ["O", 0.7151, 0.0924, 0.6118], ["Hf", 0.1026, 0.2377, 0.4971], ["N", 0.5276, 0.0715, 0.7797], ["O", 0.4071, 0.9305, 0.939], ["Hf", 0.4624, 0.9457, 0.1444], ["Hf", 0.7065, 0.9281, 0.9805], ["O", 0.2755, 0.6071, 0.3659], ["N", 0.4961, 0.783, 0.3443], ["O", 0.5661, 0.9851, 0.2941], ["Hf", 0.1094, 0.5503, 0.2829], ["Hf", 0.3204, 0.4731, 0.4879], ["O", 0.3381, 0.2127, 0.8314], ["O", 0.8755, 0.9364, 0.5792], ["B", 0.0077, 0.7649, 0.248], ["O", 0.8289, 0.2877, 0.7558], ["O", 0.6515, 0.9017, 0.4595], ["O", 0.8367, 0.2006, 0.1378], ["Hf", 0.8059, 0.5621, 0.2787], ["Hf", 0.7558, 0.6435, 0.7773], ["Hf", 0.4543, 0.1418, 0.9527], ["B", 0.0942, 0.0858, 0.991], ["Hf", 0.3404, 0.3853, 0.1622], ["Hf", 0.5509, 0.6644, 0.1889], ["O", 0.4664, 0.3694, 0.5402], ["O", 0.7121, 0.3798, 0.2312], ["N", 0.0603, 0.0709, 0.1168], ["O", 0.1735, 0.0091, 0.9349], ["Hf", 0.2148, 0.1118, 0.216], ["O", 0.6289, 0.2549, 0.9439], ["N", 0.9515, 0.8606, 0.3101], ["Hf", 0.4321, 0.2112, 0.6546], ["N", 0.2936, 0.0048, 0.6701], ["N", 0.0603, 0.1993, 0.9338], ["O", 0.6168, 0.557, 0.8354], ["O", 0.0574, 0.9804, 0.7403], ["B", 0.5712, 0.8857, 0.3653], ["O", 0.3034, 0.6475, 0.9612], ["O", 0.7544, 0.7006, 0.3887], ["O", 0.5704, 0.2142, 0.293], ["O", 0.3273, 0.8112, 0.1375], ["Hf", 0.777, 0.3888, 0.6014], ["O", 0.8319, 0.9357, 0.0962], ["O", 0.2452, 0.1887, 0.3714], ["Hf", 0.1858, 0.1321, 0.7624], ["O", 0.9717, 0.6087, 0.4065], ["O", 0.0872, 0.7495, 0.9851], ["O", 0.3487, 0.0875, 0.0991], ["O", 0.582, 0.8164, 0.0892], ["O", 0.4698, 0.1028, 0.5118], ["N", 0.7945, 0.0274, 0.8258]]}, "structure_after_r2scan": {"lattice_angstrom": [[11.213, -0.108, 0.09], [-0.108, 11.075, -0.309], [0.09, -0.309, 11.149]], "sites_fractional": [["O", 0.7569, 0.7499, 0.6069], ["Hf", 0.9156, 0.02, 0.2284], ["O", 0.1973, 0.2848, 0.1643], ["O", 0.9615, 0.4182, 0.2478], ["Hf", 0.421, 0.9082, 0.7544], ["Hf", 0.5808, 0.3831, 0.3804], ["O", 0.4691, 0.2911, 0.0834], ["O", 0.312, 0.9746, 0.3053], ["Hf", 0.5935, 0.6958, 0.5025], ["O", 0.8823, 0.5399, 0.6712], ["O", 0.5845, 0.5582, 0.3336], ["Hf", 0.2319, 0.5853, 0.7944], ["Hf", 0.9239, 0.0637, 0.6891], ["O", 0.1297, 0.737, 0.2595], ["O", 0.0803, 0.4982, 0.8452], ["O", 0.4387, 0.596, 0.5589], ["Hf", 0.299, 0.7827, 0.3242], ["Hf", 0.8937, 0.7867, 0.4711], ["N", 0.0393, 0.2166, 0.6959], ["N", 0.26, 0.7758, 0.7771], ["O", 0.0258, 0.7345, 0.5892], ["O", 0.1019, 0.0519, 0.5077], ["O", 0.3984, 0.4014, 0.3264], ["O", 0.6585, 0.5423, 0.5969], ["O", 0.3543, 0.4667, 0.7709], ["Hf", 0.1608, 0.8515, 0.6479], ["Hf", 0.0107, 0.2714, 0.1177], ["O", 0.8597, 0.6421, 0.9038], ["N", 0.9411, 0.3452, 0.5191], ["O", 0.4187, 0.5617, 0.1155], ["N", 0.5941, 0.0558, 0.0626], ["O", 0.9505, 0.4057, 0.0114], ["O", 0.7994, 0.1053, 0.3493], ["Hf", 0.6898, 0.9188, 0.6681], ["Hf", 0.9878, 0.3309, 0.8395], ["Hf", 0.859, 0.2925, 0.3546], ["O", 0.249, 0.8502, 0.4847], ["N", 0.2071, 0.5232, 0.1172], ["O", 0.1422, 0.4281, 0.4225], ["O", 0.0143, 0.1938, 0.3132], ["Hf", 0.2868, 0.0458, 0.4872], ["O", 0.7813, 0.4618, 0.4273], ["Hf", 0.659, 0.2295, 0.1269], ["O", 0.5871, 0.3227, 0.7109], ["O", 0.1879, 0.5474, 0.6181], ["N", 0.5316, 0.818, 0.6422], ["O", 0.9582, 0.6536, 0.1811], ["O", 0.6914, 0.2781, 0.4795], ["Hf", 0.5147, 0.4907, 0.6993], ["B", 0.305, 0.585, 0.0635], ["O", 0.6982, 0.8213, 0.8287], ["Hf", 0.6858, 0.1821, 0.7908], ["Hf", 0.6375, 0.1018, 0.4357], ["Hf", 0.243, 0.83, 0.9668], ["N", 0.2589, 0.2284, 0.6103], ["O", 0.7154, 0.6008, 0.1351], ["Hf", 0.0206, 0.5329, 0.5517], ["Hf", 0.9889, 0.5945, 0.9958], ["O", 0.7101, 0.0998, 0.6094], ["Hf", 0.1012, 0.2351, 0.5063], ["N", 0.5314, 0.0702, 0.7798], ["O", 0.4099, 0.9299, 0.9416], ["Hf", 0.4611, 0.9456, 0.1455], ["Hf", 0.7073, 0.93, 0.9828], ["O", 0.2728, 0.6059, 0.3653], ["N", 0.4955, 0.7779, 0.339], ["O", 0.5628, 0.9836, 0.2968], ["Hf", 0.1117, 0.5443, 0.2784], ["Hf", 0.3167, 0.4757, 0.4863], ["O", 0.3399, 0.2074, 0.8423], ["O", 0.8672, 0.9407, 0.5676], ["B", 0.0102, 0.7601, 0.2449], ["O", 0.8234, 0.3142, 0.7644], ["O", 0.6445, 0.9038, 0.4594], ["O", 0.8432, 0.1994, 0.143], ["Hf", 0.8053, 0.555, 0.278], ["Hf", 0.7507, 0.6543, 0.7688], ["Hf", 0.4594, 0.1382, 0.956], ["B", 0.0985, 0.0826, 0.9932], ["Hf", 0.346, 0.3884, 0.1619], ["Hf", 0.5629, 0.6615, 0.1814], ["O", 0.4586, 0.3673, 0.5401], ["O", 0.7176, 0.3773, 0.2376], ["N", 0.0648, 0.0706, 0.1183], ["O", 0.1775, 0.0048, 0.9346], ["Hf", 0.2162, 0.1131, 0.2234], ["O", 0.6359, 0.25, 0.9501], ["N", 0.9538, 0.8589, 0.3057], ["Hf", 0.4292, 0.2134, 0.6632], ["N", 0.2931, 0.0003, 0.6727], ["N", 0.0658, 0.1957, 0.9383], ["O", 0.6095, 0.572, 0.8277], ["O", 0.0588, 0.9722, 0.7406], ["B", 0.5662, 0.8843, 0.3645], ["O", 0.3082, 0.6436, 0.9592], ["O", 0.7554, 0.7033, 0.3812], ["O", 0.5711, 0.2153, 0.295], ["O", 0.3241, 0.813, 0.1345], ["Hf", 0.7797, 0.396, 0.6048], ["O", 0.8355, 0.9363, 0.0925], ["O", 0.2458, 0.1901, 0.3833], ["Hf", 0.1861, 0.131, 0.7684], ["O", 0.9734, 0.6109, 0.4014], ["O", 0.0913, 0.738, 0.9779], ["O", 0.3515, 0.0878, 0.1067], ["O", 0.5856, 0.8148, 0.0871], ["O", 0.4669, 0.104, 0.5157], ["N", 0.7957, 0.0379, 0.8206]]}, "run_times": ["r²SCAN and HSE06 on the channel's crystal in our DFT code (8 atoms): 26 s on 16 vCPUs (Intel Xeon).", "melt, quench and vibrations of the glass with PET-MAD, 6 runs (108 atoms): 950 to 2,471 s each on 4 vCPUs (AMD EPYC, Intel Xeon).", "r²SCAN relaxation of the glass in our DFT code, 6 runs (108 atoms): 266 to 826 s each on 16 vCPUs (AMD EPYC, Intel Xeon).", "levels of the glass in our DFT code, once with HSE06 and twice with dielectric-dependent PBE0, 6 runs (108 atoms): 494 to 884 s each on 16 vCPUs (AMD EPYC, Intel Xeon).", "melt and quench of the insulator on the channel with PET-MAD, 10 runs (219 atoms): 576 to 1,188 s each on 16 vCPUs (AMD EPYC, Intel Xeon).", "r²SCAN relaxation of the stack in our DFT code, 10 runs (219 atoms): 165 to 407 s each on 16 vCPUs (AMD EPYC, Intel Xeon)."]}